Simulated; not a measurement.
{"formula": "La3Ni", "space_group": "Pnma", "property": "relaxed structure and ground state", "method": {"name": "optB88-vdW", "program": "VASP 6.6.1", "in_general": "The crystal is relaxed with density functional theory in VASP, a plane-wave PAW code, using optB88-vdW, a nonlocal van der Waals functional, with spin. DFT starts from a learned potential's guess (PET-MAD or PET-OMat) where that lies near the starting structure, and from the starting structure too where the guess goes far. A few collinear magnetic orders are tried wherever a moment survives, and the relaxation keeps the starting symmetry unless such an order lowers it. All this is at 0 K, for perfectly ordered crystals, without zero-point energy, spin–orbit coupling or a Hubbard U. VASP gives the energies, forces and stresses, and our own optimiser moves the atoms and the cell, with the stress corrected for the finite cutoff."}, "structure": {"cell": {"a": 7.125, "b": 10.169, "c": 6.549}, "sites": [["La", "4c", 0.0331, 0.25, 0.1495], ["La", "8d", 0.171, 0.0667, 0.6707], ["Ni", "4c", 0.3792, 0.25, 0.9238]], "relaxed_in": "optB88-vdW", "starting_structure": "a calculated one from the Materials Project", "before_relaxation": {"space_group": "Pnma", "cell": {"a": 7.111, "b": 10.253, "c": 6.682}, "sites": [["La", "4c", 0.0423, 0.25, 0.1447], ["La", "8d", 0.1628, 0.0697, 0.6754], ["Ni", "4c", 0.3789, 0.25, 0.9331]]}}, "values": {"volume_Å3_per_atom": 29.66, "density_g_per_cm3": 6.65, "formation_energy_eV_per_atom": -0.224, "band_gap_eV": 0.0, "magnetic_order": "none"}, "notes_on_the_results": {"notes": ["Relaxed La₃Ni: space group Pnma, 16 atoms in the primitive cell, 29.66 Å³ per atom, 6.65 g/cm³", "Neighbours: La1 has 2 Ni at 2.88 and 3.00 Å (142° apart) and 12 La at 3.72 to 4.01 Å [1 more Ni at 3.91 Å]. La2 has 3 Ni (1 at 2.86, 1 at 2.90 and 1 at 3.62 Å, the nearest two 94° apart) and 11 La at 3.57 to 4.01 Å. Ni has 8 La (6 at 2.86 to 3.00 and 2 at 3.62 Å).", "Formation energy: −0.224 eV per atom, from double hcp La (space group P6_3/mmc) and ferromagnetic fcc Ni (space group Fm-3m).", "Magnetism: no moments. No lower state came from starting with parallel or opposed spins.", "Band gap (optB88-vdW): none, so it is a metal. The density of states at the Fermi level, averaged over about 0.1 eV, is 1.17 per eV per atom."]}, "run_times": {"this_calculation": ["VASP, optB88-vdW single point, 19 runs (16 atoms): from 4.1 min (12 k-points, spin-polarised, light settings) to 21 min (72 k-points, spin-polarised, light settings) on 32 vCPUs, summing to 3.8 h.", "The learned potential PET-OMat, finite-difference Hessian to precondition DFT's relaxation, 2 runs (16 atoms): 7 to 12 s each on 4 vCPUs.", "VASP, optB88-vdW relaxation, 2 runs (16 atoms): 45 min (54 k-points, 10 steps) and 68 min (96 k-points, 7 steps) on 32 vCPUs (AMD EPYC).", "VASP, optB88-vdW single point with band energies (16 atoms, 96 k-points, bands at 72 k-points): 22 min on 32 vCPUs (AMD EPYC).", "Together these used 193 vCPU-hours."]}}